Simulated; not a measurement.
{"formula": "C11H7NO2", "space_group": "P-1", "property": "spin–orbit splittings at the band edges", "method": {"name": "r²SCAN with spin–orbit coupling", "program": "dft", "known_error": "In our tests on 11 semiconductors with no atom heavier than tellurium, r²SCAN's split-off energies were typically 5% under the measured ones (in Carrier and Wei, arXiv:cond-mat/0403409), while its gaps are usually too narrow, and its spin splittings have had only one test against measurement (Sakano et al., arXiv:1205.3005)."}, "notes": ["The bands, and so the gap, were made self-consistent with spin–orbit coupling, with no atom moved.", "The crystal has an inversion, which with time reversal keeps every level twofold, so no band's spins are split.", "Coordinates of k are in the reciprocal axes of the conventional cell."], "caution": "The crystal's structure or ground state is in some doubt; see the notes after the results.", "structure": {"cell": {"a": 6.988, "b": 7.905, "c": 8.416, "alpha": 79.38, "beta": 84.93, "gamma": 63.55}, "sites": [["C", "2i", 0.0488, 0.3019, 0.3466], ["C", "2i", 0.1322, 0.6242, 0.6046], ["C", "2i", 0.1313, 0.1995, 0.7806], ["C", "2i", 0.1663, 0.0219, 0.747], ["C", "2i", 0.1726, 0.2239, 0.9326], ["C", "2i", 0.2451, 0.8609, 0.8667], ["C", "2i", 0.2499, 0.0633, 0.0505], ["C", "2i", 0.2687, 0.2098, 0.2898], ["C", "2i", 0.2863, 0.883, 0.0178], ["C", "2i", 0.3632, 0.746, 0.1654], ["C", "2i", 0.3734, 0.865, 0.2902], ["H", "2i", 0.0706, 0.3232, 0.6862], ["H", "2i", 0.1342, 0.0088, 0.6275], ["H", "2i", 0.1452, 0.364, 0.9544], ["H", "2i", 0.2936, 0.5574, 0.5628], ["H", "2i", 0.2757, 0.7208, 0.8432], ["H", "2i", 0.311, 0.3121, 0.207], ["H", "2i", 0.3794, 0.1547, 0.3912], ["O", "2i", 0.4093, 0.5766, 0.1978], ["O", "2i", 0.4295, 0.8055, 0.4299], ["N", "2i", 0.3054, 0.049, 0.2102]], "relaxed_in": "r²SCAN+rVV10", "starting_structure": "a measured one from the Crystallography Open Database"}, "values": {"r²SCAN_gap_without_the_coupling_eV": 1.94, "r²SCAN_gap_with_the_coupling_eV": 1.94, "valence_top_at": "zone-boundary point k = (0.5, 0, 0.5)", "conduction_bottom_at": "near k = (0.17, 0.13, 0.5)", "valence_spin_splitting_meV": 0, "valence_spin_splitting_coefficient_α_eV_Å": 0, "conduction_spin_splitting_meV": 0, "conduction_spin_splitting_coefficient_α_eV_Å": 0}, "ground_state": {"method": "r²SCAN+rVV10", "program": "dft", "energy_above_hull_meV_per_atom": 343, "magnetic_order": "none"}, "notes_on_the_results": {"notes": ["Without the coupling, neither edge is a threefold level that lies clear of the other bands, so no split-off energy is given.", "The remaining notes are on the crystal's structure and ground state.", "In our tests on crystals of molecules, so narrow a gap in r²SCAN+rVV10 was typically 25 to 40% narrower than HSE06's, which may itself be too narrow."]}, "run_times": {"this_property": ["r²SCAN single point, 2 runs (42 atoms): 10 s (36 k-points) and 22 s (120 k-points) on 16 vCPUs (Intel Xeon).", "r²SCAN single point with band energies, 3 runs (42 atoms, 36 k-points): from 11 s (bands at 53 k-points) to 33 s (bands at 114 k-points) on 16 vCPUs (Intel Xeon), summing to 55 s.", "r²SCAN+SOC single point with band energies (42 atoms, 36 k-points, with a search for the band edges over many further k-points): 39 s on 16 vCPUs (Intel Xeon).", "Together these used 34 vCPU-minutes."]}}